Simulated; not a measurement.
{"formula": "MoF3", "space_group": "Pm-3m", "property": "relaxed structure and formation energy", "method": {"name": "r²SCAN+U (U = 2.7 eV on Mo)", "program": "dft", "known_error": "On oxides and halides with a U in our tests, it missed measured formation enthalpies by 0.03 eV per atom and volumes by 1% on average. Its competing phases and elements may have used any of our builds. Put on one zero, their energies agreed within 0.13 meV per atom in nine of ten, but about one magnetic run in fifty ended in another state."}, "notes": ["A learned potential took the relaxation's first steps, and DFT finished it. No distortion of lower symmetry was looked for, except any that an order of spins or orbitals brings, so the crystal may be unstable against one.", "The hull is built from a list of measured and predicted phases of these elements, in the same method. Most of those were relaxed by a learned potential and then loosely by DFT, which in a few left the potential's cell as it was.", "The energies of the metals with a U, and of O₂, F₂ and Cl₂, each have a shift that is fitted to measured formation enthalpies.", "In our tests on fluorides of Cr and Co, the method favoured the metal's higher valence by about 0.2 eV per metal atom, which bears on the energy above the hull.", "The formation energy is relative to Mo's fitted energy and F₂'s fitted energy.", "A real form can lie above another if it is made at high pressure or temperature. DFT can also misrank two forms, as r²SCAN puts rutile above anatase, and hcp Co above bcc.", "Its gap is called direct or indirect in the zone of the magnetic cell, which is twice as large as the crystal's primitive cell and folds its bands.", "The gap in r²SCAN+U may be too narrow, but a U on Mo or W can also open a gap in a crystal that is really a metal.", "r²SCAN+U can choose the wrong magnetic order, or give one to a crystal that really has none."], "caution": "Some of these results are doubtful; see the notes after them.", "structure": {"cell": {"a": 4.11}, "sites": [["Mo", "1a", 0, 0, 0], ["F", "3d", 0.5, 0, 0]], "relaxed_in": "r²SCAN+U (U = 2.7 eV on Mo)", "before_relaxation": {"source": "a calculated one from the Materials Project", "space_group": "Pm-3m", "cell": {"a": 4.104}, "sites": [["Mo", "1a", 0, 0, 0], ["F", "3d", 0.5, 0, 0]]}}, "values": {"formation_energy_eV_per_atom": -2.767, "energy_above_hull_meV_per_atom": 28, "band_gap_eV": 4.14, "gap_is_direct": false, "least_direct_gap_eV": 4.18, "density_g_per_cm3": 3.66, "volume_Å3_per_atom": 17.36, "magnetic_order": "antiferromagnetic", "kind_of_order_is_decided_in_this_method": true, "net_moment_μB_per_formula_unit": 0.0, "dimensions_of_bonding": 3, "is_polar": false, "nearest_neighbours_Å": {"Mo–F": 2.06}, "neighbours": {"Mo": "6 F at 2.06 Å [MoF₆ octahedron]", "F": "2 Mo at 2.06 Å (180° apart)"}, "lowest_mixture_of_other_formulas": [{"formula": "MoF4", "space_group": "C2/c", "share_of_atoms": 0.938, "formation_energy_eV_per_atom": -2.675, "structure_is_by_analogy": true}, {"formula": "Mo", "share_of_atoms": 0.062}], "energy_above_that_mixture_meV_per_atom": -259}, "measured": ["Measured on MoF3 (R-3c): density 4.64 g/cm³.", "Measured on MoF3 (VF3 type, rhombohedral, R-3c): density 4.64 g/cm³ (powder, directly observed density, not X-ray).", "Measured on MoF3 (hexagonal, R-3c): density 4.64 g/cm³ (298 K).", "Measured: volume 14.81 Å³/atom (diffraction)."], "notes_on_the_results": {"notes": ["Through its 6 F, Mo shares corners with 6 Mo (Mo–F–Mo 180°).", "The crystal lies 28 meV per atom above another structure of this formula, a measured one (COD 4124659) in space group R-3c. That structure has a formation energy of −2.795 eV per atom and 14.1 Å³ per atom, and is listed with 8 atoms in its primitive cell. On its own mesh of k-points, that structure's gap is 4.4 eV in r²SCAN+U (a full calculation may find another magnetic order, and a gap that differs by about 1 eV).", "The relaxed crystal is itself among the listed phases, one from the Materials Project, and the Materials Project or the COD lists a sample in its space group.", "The lowest calculated mixture of competing phases rests on the fitted energy of Mo, with which that metal's compounds are usually off by 0.1 eV for each of its atoms, and seldom by over 0.3. Alloys and other metal-rich compounds of Mo are left out in r²SCAN+U, and one of them might lower the mixture.", "Occupations of the d shells' natural orbitals, out of 1 for each spin, with U = 2.7 eV on Mo: Mo, majority 0.98 × 3, 0.21 × 2 and minority 0.19 × 2, 0.10 × 3."]}, "run_times": {"relaxation_and_ground_state": ["r²SCAN+U single point, 7 runs (spin-polarised): from 3 s (4 atoms, 128 k-points, light settings) to 5 s (8 atoms, 64 k-points, light settings) on 4 vCPUs, summing to 26 s.", "r²SCAN+U relaxation, 2 runs (spin-polarised, 5 steps): 4 s (4 atoms, 128 k-points) and 10 s (8 atoms, 4×4×4 k-mesh) on 4 vCPUs (Intel Xeon).", "r²SCAN+U single point (4 atoms, 128 k-points, light settings): 2 s on 4 vCPUs (AMD EPYC).", "r²SCAN+U single point with band energies, 3 runs (8 atoms, 7×7×7 k-mesh, spin-polarised): from 6 s (bands at 15 k-points) to 12 s (bands at 33 k-points) on 4 vCPUs (Intel Xeon), summing to 28 s.", "Together these used 4.7 vCPU-minutes."]}}